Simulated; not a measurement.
{"series": "Al(C2H5)3* + NiCl2* → Al(C2H5)3Cl* + NiCl*, on the clean faces of conductors", "what_changes": "the face", "about": "These values are gathered from the members' own records, and the series may have further members that aren't given here. A pair of members is compared in the methods that have both. The methods disagree on it if two put it in opposite orders, each by more than any stated margin, and it's otherwise too close to tell if one is within that margin. Signs are counted likewise. A percentage is null where the mean size is within the margin. Agreement between methods doesn't show that they're right.", "quantities": [{"quantity": "the reaction's energy, in eV", "methods_and_checks": ["Plane-wave PAW DFT. rev-vdW-DF2 made the structures and vibrations, from starts that learned potentials proposed, and r²SCAN+rVV10, optB88-vdW and RPBE are single points on those structures. optB88-vdW is close kin to rev-vdW-DF2, so their agreement shows little, and RPBE has no dispersion, so it binds large fragments too weakly. A star marks what is adsorbed. Each fragment is alone in its cell on a clean face, where a film that grows is crowded and rough. Energies are electronic, with no zero-point energy unless they say so. Against 9 binding energies of H, O and small molecules on Ru, Rh and Ir, derived from measurements, the mean absolute error was 0.33 eV (29% of the mean size) in rev-vdW-DF2, 0.49 (43%) in r²SCAN+rVV10, 0.33 (29%) in optB88-vdW and 0.29 (25%) in RPBE. In rev-vdW-DF2, all of them were too strong. RPBE's error is mostly that of NH₃ and two alkanes, which it binds too weakly or not at all. In rev-vdW-DF2, 7 differences between them of over 0.2 eV (0.61 on average) were 25% off, and 100% had the right sign. So rev-vdW-DF2 missed our pass mark (0.2 eV and 25%, with differences under 50% off and 85% right in sign). Trends between faces are barely tested. No measured case had a halogen, a precursor or a large ligand, or was on Mo or a compound. In all 26 whole reactions that were checked against tabulated enthalpies (of metal halides, carbonyls and RuO₄), all four methods put the way from the gaseous precursor to the film too far uphill, by a mean 1.6 to 1.9 eV a molecule (47% to 57% of the mean size). Their spread doesn't show this error, and how it's shared among the steps is unknown."], "members": [{"member": "NiAl(100)", "rev-vdW-DF2": -0.05, "r²SCAN+rVV10": 0.08, "optB88-vdW": -0.15, "RPBE": -0.27}, {"member": "NiAl(110)", "rev-vdW-DF2": 0.31, "optB88-vdW": 0.18, "RPBE": 0.12}]}, {"quantity": "the barrier, as the rise from the reactants to the highest of them, the top and the products, in eV"}]}